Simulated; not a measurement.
{"formula": "CdSiP2", "space_group": "I-42d", "property": "point defect", "of": {"defect": "Cd vacancy"}, "method": {"name": "r²SCAN supercell at one k-point, searched from several starting structures in PBEsol, corrected for its size, and set against HSE06's band edges, with the energies of the states that are stable or nearly so from a larger supercell of 96 atoms", "program": "VASP 6.6.1, with our DFT code for the band edges and the permittivity, and pydefect 0.10.1 for the correction", "known_error": "This sort of defect wasn't checked systematically, but donors' levels deeper than 0.1 eV were 0.4 eV from measured ones on average, and anion vacancies' 0.6 eV, and localised holes were up to 0.8 eV too deep; formation energies were 0.5 eV off for Schottky and Frenkel pairs, nearly all in halides, and a like calculation of neutral oxygen vacancies was 0.8 eV off; those tests had no larger supercell."}, "notes": ["Charges from +2 to −2 were calculated, in a supercell of 48 atoms whose images lie 10.4 Å apart. There, at one mean-value k-point, away from Γ, VASP relaxed 23 defect structures with PBEsol, and then, with r²SCAN, the best at each charge that the defect held. A relaxation stops, often at its first step in the second functional, once it is predicted to gain under 4 meV more in the first or 8 meV in the second, and that gain is counted. One that runs out of steps may have up to 50 meV left. The size correction (after Kumagai and Oba) uses a static permittivity of 11.8 to 12.3 by axis.", "At a charge of 0 or above, the vacancy's holes can bond the anions around it in many ways. So further starting structures brought those anions together, or moved one towards the empty site. The most promising new structures, if any, were also relaxed in r²SCAN, and count where it finds them clearly lower. A still lower one isn't ruled out.", "The remaining notes are on the crystal's structure and ground state.", "The gap in r²SCAN is typically 20 to 30% too narrow, by our tests."], "caution": "Some of these results are doubtful; see the notes after them.", "structure": {"cell": {"a": 5.694, "c": 10.482}, "sites": [["Cd", "4a", 0, 0, 0], ["Si", "4b", 0, 0, 0.5], ["P", "8d", 0.2962, 0.25, 0.125]], "relaxed_in": "r²SCAN", "starting_structure": "a calculated one from the Open Quantum Materials Database"}, "values": {"host_band_gap_eV": 2.01, "stable_charges": null, "transition_levels": [{"charges": "+2/0", "above_valence_band_eV": null, "below_conduction_band_eV": null}, {"charges": "0/-1", "above_valence_band_eV": null, "below_conduction_band_eV": null}, {"charges": "-1/-2", "above_valence_band_eV": null, "below_conduction_band_eV": null}], "formation_energy_with_fermi_level_at_valence_band_top_eV": {"+2": null, "+1": 2.94, "0": null, "-1": 3.06, "-2": 3.68}, "formation_energy_with_fermi_level_in_mid_gap_eV": 1.67, "growth_for_these_energies": {"favours_the_defect": "most", "chemical_potentials_from_elements_at_0_K_eV": {"Cd": -0.69}, "in_equilibrium_with": ["solid SiP₂ from the Materials Project"]}, "opposite_growth": {"chemical_potentials_from_elements_at_0_K_eV": {"Cd": 0.0}, "in_equilibrium_with": ["elemental Cd"], "adds_to_formation_energy_eV": 0.69}, "unpaired_electrons": {"+2": null, "0": 0, "-1": 1, "-2": 0}}, "ground_state": {"method": "r²SCAN", "program": "our DFT code", "energy_above_hull_meV_per_atom": 0, "magnetic_order": "none"}, "notes_on_the_results": {"notes": ["Aligned by the mean electrostatic potential, HSE06's valence-band top lies 0.30 eV below r²SCAN's, and its conduction-band bottom 0.10 eV above r²SCAN's, whose gap is 1.61 eV with the supercell's settings. Unless it is said below, a deep level stays put while those edges move, so its depth changes by that edge's shift.", "With r²SCAN, VASP also relaxed the states that are stable or nearly so in a larger supercell, of 96 atoms whose images lie 13.2 Å apart, and corrected them likewise. That changed their energies by +0.07 eV at +2, −0.10 eV at +1, +0.02 eV at −1, −0.04 eV at −1 with the hole trapped and −0.02 eV at −2. The results include those changes, while the structures, the relaxation that follows a capture and the energy of any state that wasn't run there are the first cell's. Counting from the valence-band top, the first cell alone gave (+2/−1) at 0.28 eV; (−1/−2) at 0.59 eV. Not all of that is settled.", "Not every state passed its checks in the larger supercell: at a charge of 0, a filled level lies too near an empty one there to be sure that it holds its electrons. So that cell gives no settled energy at a charge of 0. Any figure for that charge is only rough, and takes its change from the nearest states that passed, as −0.04 eV at 0. That leaves the list of stable charges and the levels (+2/0), (0/−1) and (−1/−2) unsettled.", "The structure changes from the first supercell to the larger, by about 1.1 Å at a charge of +1. So the energy at such a charge is that of the new form, while any structure that is described for it is the first cell's, which a larger crystal may not have.", "The level (0/−1) isn't settled, since if the localised hole comes out too deep, it comes out too near the valence band. At the level (−1/−2) the hole is localised on a single P (one with 1 Cd and 2 Si neighbours), though it is at the point of spreading. Its energy is taken from the orbital that it empties, in the distorted cell with that orbital filled, since r²SCAN would spread it out, and moves with the valence-band top from r²SCAN to HSE06.", "At a charge of −2, its 4 nearest P (at first 2.57 Å away) move about 0.2 Å inwards. At a charge of 0, one P atom nearby moves 1.3 Å towards the site, and then has 1 P at 2.30 Å, 1 Si at 2.32 Å and 1 Cd at 2.60 Å. At a charge of +2, one P atom nearby moves 2.7 Å, into the empty site, and then has 3 P at 2.26 to 2.42 Å. At a charge of −1 the defect has the localised hole. 53% of its orbital is on one P, with 10% on another P nearby. The first P's 2 bonds to Si, of 2.23 Å, lengthen by 0.05 Å, and its bond to Cd, of 2.55 Å, lengthens by 0.04 Å. The P moves 0.35 Å relative to those neighbours.", "This method gives each carrier all of its band edge's move from r²SCAN to HSE06, or none of it, though a carrier may really take a part. Carriers that several atoms near the defect share, or that spread widely only in the larger supercell, are given none, which may leave the calculated state too low at a charge of 0. So the energy at a charge of 0 turns on that, and isn't settled. That leaves the list of stable charges and the levels (+2/0) and (0/−1) unsettled.", "These numbers aren't settled, and are only for information. With the Fermi level at the valence-band top, the formation energy came out at 2.79 eV at a charge of 0.", "With the Fermi level less than 0.17 eV below the conduction-band bottom its energy is below zero, so it would form until it had pushed the Fermi level back.", "At a charge of +2 it has in effect become P on Cd's site beside a vacancy of P. No barrier to that change was calculated, so a plain vacancy may persist, with other levels. Only the nearest neighbours are listed, so longer bonds may be left out.", "Separate calculations, on this crystal or similar ones, suggest that, at a charge of +2, the vacancy may have a lower structure than this search found. So the values that this is estimated to change most aren't given, and others may be off by some tenths of an eV. The other values and notes are for the structures that were found, which may persist behind a barrier that wasn't calculated."]}, "run_times": {"this_property": ["Our DFT code, r²SCAN single point (8 atoms, 75 k-points): 7 s on 4 vCPUs (AMD EPYC).", "Our DFT code, HSE06 single point with band energies (8 atoms, 75 k-points, bands at 3 k-points): 36 s on 16 vCPUs (AMD EPYC).", "Our DFT code, r²SCAN single point with band energies (8 atoms, 5×5×5 k-mesh, bands at 4 k-points): 8 s on 4 vCPUs (AMD EPYC).", "Our DFT code, r²SCAN DFPT Γ-point phonons, permittivity and Born charges with their ground state (8 atoms, 5×5×5 k-mesh, further k-points of its own for the field's response): 20 s on 16 vCPUs (AMD EPYC).", "pydefect, finite-size charge corrections, 34 runs: 2 to 4 s each on 4 vCPUs, summing to 76 s.", "Its runs, timed or not, include those on the perfect crystal, and any on an element, but not those behind its hull of competing phases."]}}